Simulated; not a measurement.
{"formula": "Cd4ZnSe5", "space_group": "R3m", "property": "spin–orbit splittings at the band edges", "method": {"name": "r²SCAN with spin–orbit coupling", "program": "dft", "known_error": "In our tests on 11 semiconductors with no atom heavier than tellurium, r²SCAN's split-off energies were typically 5% under the measured ones (in Carrier and Wei, arXiv:cond-mat/0403409), while its gaps are usually too narrow, and its spin splittings have had only one test against measurement (Sakano et al., arXiv:1205.3005)."}, "notes": ["The bands, and so the gap, were made self-consistent with spin–orbit coupling, with no atom moved."], "caution": "Some of these results are doubtful; see the notes after them.", "values": {"r²SCAN_gap_without_the_coupling_eV": 1.1, "r²SCAN_gap_with_the_coupling_eV": 0.99, "valence_top_at": "Γ", "conduction_bottom_at": "Γ", "valence_spin_splitting_meV": 1, "valence_spin_splitting_coefficient_α_eV_Å": "under 0.05", "conduction_spin_splitting_meV": 0, "conduction_spin_splitting_coefficient_α_eV_Å": "under 0.05"}, "structure": {"cell": {"a": 4.24, "c": 52.34}, "sites": [["Cd", "3a", 0, 0, 0], ["Cd", "3a", 0, 0, 0.1965], ["Cd", "3a", 0, 0, 0.4018], ["Cd", "3a", 0, 0, 0.5983], ["Zn", "3a", 0, 0, 0.7986], ["Se", "3a", 0, 0, 0.0503], ["Se", "3a", 0, 0, 0.2468], ["Se", "3a", 0, 0, 0.4523], ["Se", "3a", 0, 0, 0.6485], ["Se", "3a", 0, 0, 0.8452]], "relaxed_in": "r²SCAN+rVV10", "starting_structure": "a calculated one from the Alexandria database"}, "ground_state": {"method": "r²SCAN+rVV10", "program": "dft", "energy_above_hull_meV_per_atom": 18, "magnetic_order": "none"}, "notes_on_the_results": {"notes": ["Without the coupling, the valence edge at Γ has three levels within 110 meV. With it, the second pair of levels there lies 72 meV lower than the first, and the third 252 meV lower. The closest fit to one threefold level has a split-off energy of 193 meV. That doesn't count as a value, since without the coupling another level lies only 141 meV beyond them, and may be among those pairs.", "Without the coupling, the conduction edge isn't a threefold level that lies clear of the other bands, so it gets no split-off energy.", "Spins at the valence edge: the band's two branches lie within 1 meV of each other. Near Γ they have no splitting that is linear in k, or one with a coefficient under 0.05 eV Å.", "Spins at the conduction edge: the band's two branches lie within 1 meV of each other. Near Γ they have no splitting that is linear in k, or one with a coefficient under 0.05 eV Å.", "The remaining notes are on the crystal's structure and ground state.", "At its size, the gap in r²SCAN+rVV10 is typically 20 to 40% too narrow, by our tests, and can be under half the real one."]}, "run_times": {"this_property": ["r²SCAN single point, 2 runs (10 atoms): 5 s (49 k-points) and 12 s (169 k-points) on 4 vCPUs (AMD EPYC).", "r²SCAN single point with band energies, 2 runs (10 atoms, 49 k-points): 7 s (bands at 3 k-points) and 17 s (bands at 28 k-points) on 4 vCPUs (AMD EPYC).", "r²SCAN+SOC single point with band energies (10 atoms, 49 k-points, with a search for the band edges): 1.9 min on 16 vCPUs (AMD EPYC).", "Together these used 33 vCPU-minutes."]}}